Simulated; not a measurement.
{"title": "The residual resistivity of Ta (bcc) with Ni on sites of Ta, 12.0 for each 100 of all its sites", "composition, at.%": {"Ta": 88.0, "Ni": 12.0}, "the perfect crystal": "Ta (bcc), Im-3m (229)", "series": ["The residual resistivity of Ta (bcc) with Ni on sites of Ta", "The residual resistivity of Ta (bcc) with defects, about 12 for each 100 of all the crystal's sites", "The residual resistivity of metals with Ni on sites of the host, about 12 for each 100 of all the crystal's sites"], "method": "The Kubo–Greenwood formula, summed by our own script on the levels and velocities of plane-wave PAW DFT in VASP 6.6.1, in r²SCAN, PBEsol and LDA, all on structures that PBEsol relaxed at 400 eV on 2×2×2 k-points. Each method has one self-consistent run on each cell, on 8 other inequivalent k-points, at 400 eV, with a Gaussian smearing of 0.1 eV and the PBE PAW datasets Ni and Ta. These cells have no spin, since PBEsol, begun with parallel moments, had kept none over 0.15 μB by the end of its relaxation, though its iterations can lose weak ones. A periodic cell conducts perfectly by itself, so each one's conductivity, as a mean over directions, was summed with an added scattering rate η of 0.1 to 0.5 eV (a Lorentzian's half width), and fitted to 1/(ρ + aη) + cη. The result is the cells' mean ρ, and the extrapolation is our own. The atoms are at rest, so it leaves out phonons, as well as grain boundaries, surfaces, spin–orbit coupling and localisation beyond the cell.", "structures found by": "Three supercells of different shapes each had 200 Ta sites. In each, 24 random Ta atoms were replaced by Ni. Each cell was shaken and relaxed on the learned potential PET-MAD, and PBEsol then relaxed its atoms and its cell. The disorder is frozen in, and wasn't annealed. We didn't calculate whether the crystal would hold so much, or would hold it in this form, so a real film may instead have other defects, clusters or a second phase.", "our tests": "We compared about 680 of our results with about 3 defects for each 100 sites, in PBEsol, with the dilute limit by another method and program, which they needn't match exactly. In hosts with ample carriers, about 530 defects with no spin gave a median of 0.99 times that limit, with four fifths between 0.78 and 1.22 times, and all between 0.3 and 2.5. Another 70 weak scatterers, whose limit is under 5 µΩ·cm, gave 0.8 to 2.3 times, and 34 that were run with spin 0.2 to 1.9. In semimetals and other hosts with few carriers, 46 gave 0.1 to 3.3 times. That leaves out the cases that we call unresolved and ten whose guests lay in another place, and no larger amount was compared. The functionals share these errors, so their spread is no bound on them.", "lab check": "This method narrowly passed its lab check on crystals. r²SCAN (or PBEsol, for three with moments) was off by a factor of 1.32 on average, where our limit for passing is 1.35, against the measured residual resistivities of 21 crystals with 2 to 26% of vacancies or solutes. It gave 0.6 to 1.3 times the measured value, but 3.5 times for one nitride whose perfect crystal is unstable. It put in the right order all ten pairs that differ only in amount, and whose measured values differ by over 20%. None had interstitials or exchanged atoms, and none was of NiAl, TiN, Ru, Mo, Rh or Ir.", "results": {"r²SCAN": {"the residual resistivity, in µΩ·cm": 52.5, "the same from each cell alone, µΩ·cm": [51.4, 54.5, 51.4], "the same from η of 0.2 to 0.6 eV, µΩ·cm": 53.2, "the same for the perfect crystal, which should give zero, µΩ·cm": 0.0, "states at the Fermi level, per eV and atom": 0.97, "the perfect crystal's states there": 1.2}, "PBEsol": {"the residual resistivity, in µΩ·cm": 49.6, "the same from each cell alone, µΩ·cm": [48.6, 51.6, 48.6], "the same from η of 0.2 to 0.6 eV, µΩ·cm": 50.3, "the same for the perfect crystal, which should give zero, µΩ·cm": 0.0, "states at the Fermi level, per eV and atom": 1.0, "the perfect crystal's states there": 1.3}, "LDA": {"the residual resistivity, in µΩ·cm": 47.9, "the same from each cell alone, µΩ·cm": [46.8, 49.8, 46.9], "the same from η of 0.2 to 0.6 eV, µΩ·cm": 48.6, "the same for the perfect crystal, which should give zero, µΩ·cm": 0.0, "states at the Fermi level, per eV and atom": 1.0, "the perfect crystal's states there": 1.3}}, "the methods' range, as % of their mean": 9, "the resistivity over the number of defects for each 100 of all the sites, µΩ·cm": {"r²SCAN": 4.4, "PBEsol": 4.1, "LDA": 4.0}, "each element's rough share of the states at the Fermi level within the atoms' spheres, in r²SCAN, %": {"Ta": 89, "Ni": 11}, "the relaxed cells, in PBEsol": {"density, g/cm³": 16.5, "the perfect crystal's density, g/cm³": 17.1, "swelling over the perfect crystal with as many sites, % by volume (unsure by 0.5 points or more)": -4.7, "the largest principal strain of any cell against the perfect crystal, at equal volumes, % (unsure by up to 2 points)": 0.7, "rms move of the atoms from their sites, Å": 0.09, "shortest and typical distance from an atom of the first element to the nearest of the second, Å": {"Ni–Ni": [2.67, 3.15], "Ni–Ta": [2.56, 2.68], "Ta–Ta": [2.67, 2.76]}}, "the first cell": {"vectors, Å": [[-3.209, -6.416, -12.982], [3.203, -12.828, 6.491], [-14.455, -1.611, 4.875]], "atoms, Å": [["Ni", -1.44, -14.47, -8.13], ["Ni", -12.86, -12.86, -6.34], ["Ni", -12.85, -19.23, 0.17], ["Ni", -9.68, -16.03, -3.1], ["Ni", -14.39, -14.45, -1.75], ["Ni", -9.68, -9.62, -6.51], ["Ni", -16.05, -9.68, -3.26], ["Ni", 0.01, -12.8, -3.24], ["Ni", -6.45, -16.05, 3.27], ["Ni", 0.01, -12.78, 0.18], ["Ni", -14.47, -8.03, -1.65], ["Ni", -12.89, -9.68, -0.15], ["Ni", -3.17, -6.47, -3.41], ["Ni", -3.2, -12.81, 3.29], ["Ni", -12.85, -9.63, 3.45], ["Ni", -11.22, -11.23, 4.9], ["Ni", -3.19, -6.43, 0.18], ["Ni", -6.45, -12.98, 6.5], ["Ni", -9.83, -6.45, 3.09], ["Ni", -6.3, -6.41, 3.23], ["Ni", -1.58, -1.58, -1.61], ["Ni", -9.61, -12.8, 9.55], ["Ni", -6.49, -9.44, 6.32], ["Ni", -1.75, -8.02, 4.88], ["Ta", -9.69, -19.21, -3.26], ["Ta", -8.2, -17.57, -4.95], ["Ta", -6.46, -16.02, -6.52], ["Ta", -6.49, -19.22, -3.26], ["Ta", -4.86, -17.62, -4.92], ["Ta", -3.16, -15.97, -6.57], ["Ta", -1.56, -17.59, -4.89], ["Ta", -14.42, -14.49, -4.88], ["Ta", -14.37, -17.7, -1.65], ["Ta", -12.83, -16.05, -3.27], ["Ta", -11.2, -14.48, -4.9], ["Ta", -9.69, -12.82, -6.54], ["Ta", -8.11, -11.23, -8.12], ["Ta", -6.42, -9.65, -9.75], ["Ta", -4.76, -8.0, -11.37], ["Ta", -11.36, -17.69, -1.65], ["Ta", -8.15, -14.49, -4.91], ["Ta", -6.44, -12.85, -6.51], ["Ta", -4.79, -11.26, -8.13], ["Ta", -3.16, -9.63, -9.73], ["Ta", -8.11, -17.62, -1.64], ["Ta", -6.45, -16.03, -3.3], ["Ta", -4.79, -14.43, -4.92], ["Ta", -3.14, -12.92, -6.6], ["Ta", -1.52, -11.32, -8.12], ["Ta", -4.83, -17.64, -1.64], ["Ta", -3.16, -15.99, -3.29], ["Ta", -1.47, -14.37, -4.94], ["Ta", 0.02, -16.01, -3.26], ["Ta", -16.06, -9.64, -6.52], ["Ta", -14.54, -7.95, -8.12], ["Ta", -14.44, -11.25, -4.86], ["Ta", -12.89, -9.65, -6.5], ["Ta", -11.29, -8.05, -8.12], ["Ta", -12.86, -12.85, -3.24], ["Ta", -11.26, -11.25, -4.94], ["Ta", -8.08, -8.05, -8.11], ["Ta", -6.4, -6.4, -9.76], ["Ta", -12.9, -15.99, -0.01], ["Ta", -11.28, -14.47, -1.64], ["Ta", -9.68, -12.84, -3.25], ["Ta", -8.08, -11.23, -4.92], ["Ta", -6.39, -9.65, -6.49], ["Ta", -4.8, -8.01, -8.1], ["Ta", -3.15, -6.42, -9.74], ["Ta", -11.31, -17.66, 1.64], ["Ta", -9.71, -16.04, 0.04], ["Ta", -8.06, -14.44, -1.62], ["Ta", -6.44, -12.84, -3.27], ["Ta", -4.76, -11.24, -4.89], ["Ta", -3.11, -9.66, -6.52], ["Ta", -8.06, -17.63, 1.64], ["Ta", -6.45, -16.01, 0.0], ["Ta", -4.79, -14.42, -1.61], ["Ta", -3.13, -12.83, -3.3], ["Ta", -1.49, -11.27, -4.91], ["Ta", -3.2, -16.01, 0.02], ["Ta", -1.52, -14.36, -1.59], ["Ta", 0.0, -16.04, 0.04], ["Ta", -14.5, -8.07, -4.86], ["Ta", -12.9, -6.4, -6.48], ["Ta", -14.46, -11.18, -1.66], ["Ta", -12.9, -9.62, -3.25], ["Ta", -11.28, -8.06, -4.88], ["Ta", -9.66, -6.4, -6.51], ["Ta", -12.93, -12.88, 0.0], ["Ta", -11.31, -11.24, -1.64], ["Ta", -9.66, -9.64, -3.23], ["Ta", -8.06, -8.04, -4.9], ["Ta", -6.42, -6.41, -6.5], ["Ta", -4.76, -4.78, -8.12], ["Ta", -12.94, -15.95, 3.27], ["Ta", -11.31, -14.39, 1.64], ["Ta", -9.71, -12.81, 0.04], ["Ta", -8.06, -11.25, -1.61], ["Ta", -6.39, -9.62, -3.24], ["Ta", -4.75, -8.03, -4.88], ["Ta", -3.15, -6.48, -6.54], ["Ta", -9.71, -16.02, 3.28], ["Ta", -8.02, -14.44, 1.68], ["Ta", -6.43, -12.82, 0.03], ["Ta", -4.75, -11.2, -1.61], ["Ta", -3.12, -9.63, -3.26], ["Ta", -1.51, -7.99, -4.91], ["Ta", -4.8, -14.42, 1.7], ["Ta", -3.17, -12.82, 0.02], ["Ta", -1.48, -11.24, -1.6], ["Ta", -14.39, -11.15, 1.63], ["Ta", -1.6, -14.39, 1.67], ["Ta", 1.58, -14.41, 1.63], ["Ta", -16.02, -6.46, -3.16], ["Ta", -12.88, -6.44, -3.25], ["Ta", -11.29, -8.06, -1.62], ["Ta", -9.66, -6.44, -3.25], ["Ta", -8.04, -4.79, -4.85], ["Ta", -12.88, -12.84, 3.31], ["Ta", -11.41, -11.13, 1.65], ["Ta", -9.67, -9.62, 0.05], ["Ta", -8.01, -8.02, -1.59], ["Ta", -6.41, -6.44, -3.26], ["Ta", -4.79, -4.81, -4.85], ["Ta", -11.27, -14.4, 4.91], ["Ta", -9.7, -12.79, 3.29], ["Ta", -8.07, -11.2, 1.71], ["Ta", -6.4, -9.61, 0.03], ["Ta", -4.72, -7.96, -1.61], ["Ta", -1.6, -4.88, -4.82], ["Ta", -9.67, -16.02, 6.51], ["Ta", -7.99, -14.42, 4.89], ["Ta", -6.44, -12.83, 3.29], ["Ta", -4.79, -11.24, 1.71], ["Ta", -3.17, -9.63, 0.05], ["Ta", -1.64, -8.0, -1.61], ["Ta", -4.85, -14.42, 4.85], ["Ta", -1.59, -11.23, 1.69], ["Ta", 0.04, -9.6, 0.02], ["Ta", -1.64, -14.44, 4.86], ["Ta", 0.05, -12.8, 3.31], ["Ta", -12.84, -12.8, 6.51], ["Ta", -14.48, -4.82, -1.6], ["Ta", -14.35, -8.16, 1.65], ["Ta", -12.93, -6.53, -0.04], ["Ta", -11.26, -4.82, -1.62], ["Ta", -11.35, -8.13, 1.63], ["Ta", -9.7, -6.46, 0.0], ["Ta", -8.02, -4.81, -1.61], ["Ta", -6.38, -3.24, -3.23], ["Ta", -9.72, -9.63, 3.32], ["Ta", -8.07, -7.95, 1.72], ["Ta", -6.41, -6.43, 0.03], ["Ta", -4.72, -4.9, -1.62], ["Ta", -3.16, -3.18, -3.19], ["Ta", -11.24, -14.4, 8.15], ["Ta", -9.63, -12.77, 6.44], ["Ta", -7.93, -11.17, 4.94], ["Ta", -6.45, -9.56, 3.28], ["Ta", -4.81, -8.0, 1.66], ["Ta", -1.67, -5.0, -1.61], ["Ta", -8.06, -14.4, 8.11], ["Ta", -4.89, -11.23, 4.94], ["Ta", -3.22, -9.57, 3.3], ["Ta", -1.58, -8.04, 1.64], ["Ta", 0.03, -6.44, 0.05], ["Ta", -3.26, -12.82, 6.49], ["Ta", -1.65, -11.22, 4.86], ["Ta", 0.05, -9.56, 3.33], ["Ta", 0.05, -12.79, 6.46], ["Ta", 1.66, -11.18, 4.86], ["Ta", -14.5, -4.87, 1.66], ["Ta", -12.89, -6.48, 3.25], ["Ta", -11.3, -4.86, 1.61], ["Ta", -9.65, -3.26, 0.02], ["Ta", -12.78, -9.66, 6.48], ["Ta", -11.2, -7.97, 4.85], ["Ta", -8.04, -4.89, 1.7], ["Ta", -6.42, -3.24, -0.01], ["Ta", -11.16, -11.24, 8.14], ["Ta", -9.61, -9.6, 6.48], ["Ta", -8.16, -7.85, 4.8], ["Ta", -4.82, -4.84, 1.63], ["Ta", -3.18, -3.19, -0.02], ["Ta", -7.91, -11.16, 8.04], ["Ta", -4.93, -7.98, 4.86], ["Ta", -3.19, -6.42, 3.29], ["Ta", -1.62, -4.83, 1.62], ["Ta", -0.02, -3.21, -0.02], ["Ta", 0.03, -6.5, 3.31], ["Ta", -12.86, -3.21, 3.23], ["Ta", -12.84, -6.47, 6.52], ["Ta", -11.21, -4.9, 4.86], ["Ta", -9.68, -3.24, 3.25], ["Ta", -8.08, -1.61, 1.6], ["Ta", -8.13, -4.94, 4.8], ["Ta", -6.47, -3.23, 3.24], ["Ta", -4.83, -1.61, 1.6], ["Ta", -14.38, -20.76, -1.64]]}, "run_times": ["relaxations with the learned potential PET-MAD, and not DFT, 4 runs (200 atoms): 23 to 104 s each on 4 vCPUs (AMD EPYC, Intel Xeon).", "PBEsol test for moments, in VASP, 3 runs (200 atoms): 2,637 to 3,871 s each on 32 vCPUs (AMD EPYC, Intel Xeon).", "PBEsol relaxation, in VASP, 6 runs (200 atoms): 259 to 5,408 s each on 32 vCPUs (AMD EPYC).", "r²SCAN single point with optical matrix elements, in VASP, 6 runs (200 atoms): 3,623 to 9,499 s each on 32 vCPUs (AMD EPYC, Intel Xeon).", "PBEsol single point with optical matrix elements, in VASP, 6 runs (200 atoms): 925 to 6,616 s each on 32 vCPUs (AMD EPYC, Intel Xeon).", "LDA single point with optical matrix elements, in VASP, 6 runs (200 atoms): 1,363 to 5,167 s each on 32 vCPUs (AMD EPYC, Intel Xeon)."]}